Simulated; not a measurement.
{"title": "AsH₃(g) → AsH₂* + H*, at the two atoms of one dimer (bare Si and bare Si) on Si(001)-2×1, with one P atom just under the site", "sort": "dissociative adsorption", "process": "epitaxy on Si from the vapour, or its doping, pretreatment or contamination", "equation": "AsH₃(g) → AsH₂* + H*", "surface": "Si(001)-2×1, with one P atom just under the site: rows of dimers, eight to a cell. It is clean. The site is the two atoms of one dimer (Si and Si), which are bare. In the equation, * marks a group on the surface.", "molecules": ["arsine"], "series": [{"series": "dissociative adsorption, as a guest atom changes (reaction: AsH₃(g) → AsH₂* + H*; crystal: Si; face: (001)-2×1; cover of the other sites: none; at the two atoms of one dimer (bare Si and bare Si))", "what_changes": "a guest atom", "here": "with one P atom just under the site"}, {"series": "dissociative adsorption, as the reaction changes (crystal: Si; face: (001)-2×1; cover of the other sites: none; a guest atom: with one P atom just under the site; at the two atoms of one dimer (bare Si and bare Si))", "what_changes": "the reaction", "here": "AsH₃(g) → AsH₂* + H*"}], "method": {"slab": "The slab has 7 atomic layers, and was built at the bulk's r²SCAN+rVV10 lattice constants. Its lowest two layers are held, as is the underside's ending of H. The top's reconstruction and cover were chosen, and weren't tested against others. For this record DFT relaxed all but the 64 held atoms of the slab's 144 (Si₁₁₁PH₃₂), in a periodic cell of 15.37 by 15.37 Å at 90° (2.36 nm²) that is 25 Å high.", "dft": "Plane-wave PAW DFT in our DFT code, with a cutoff of 510 eV (around which the plane waves fade out), the single k-point (0.25, 0.25), Gaussian smearing of 0.02 eV and a dipole correction. Each gas is one molecule in a box, at the same cutoff. Structures were converged on r²SCAN+rVV10's own forces, to 0.03 eV/Å unless a doubt says otherwise, by our optimiser, in which a learned potential only chooses the next point. Each energy is then a single point with a search for lower electronic states, magnetic ones included. The values in HSE06-D3(BJ), rev-vdW-DF2 and RPBE are such single points on r²SCAN+rVV10's structures, and not those methods' own minima or saddles. RPBE has no dispersion term, so can put a state that dispersion binds, as it does a large adsorbed molecule, far too high.", "search": "Paths were searched with the potential PET-MAD (PET-MAD-S 1.6, learned from r²SCAN without spin), with D3(BJ) added. From 2 choices of reacting atoms it relaxed 224 poses with the bonds half made, tried to climb from 32 of them to saddles, and drove the bonds from 20 other starts, and found 29 paths, repeats included. Some of those tries were on this slab with its other bare atoms of group IV capped by H, since the potential can let them catch the fragments. A saddle from there was only a first guess on the bare slab. 5 of the lowest paths were then tried in DFT. The record gives one that runs downhill from the gas if there is one, and otherwise the lowest, preferring those without side reactions. Each saddle has a negative curvature in DFT, and was followed down on both sides. A lower path, or another reaction altogether, may exist. Any barrier between the gas and the path's start wasn't searched for in DFT.", "zero_point_terms": "They are harmonic, from the vibrations of 10 atoms at and around the reacting bonds, with all the others held. Each is for r²SCAN+rVV10's own states, and needn't suit a method whose value is between others. ", "warnings": "The optimiser's points go through the program's interface for dynamics, which can warn of a trajectory's energy whenever the search jumps to an unrelated structure. A real change of electronic state at a given structure shows against its single point, and is then listed as a doubt."}, "known_errors": ["This sort of step missed our check against measurements. Against 3 measured activation energies of hydrides' and HCl's sticking on Si(001) and Ge(001), with zero-point terms added and the lowest of our mechanisms for each, r²SCAN+rVV10 was off by 0.33 eV on average (98% of their mean size), and too low in each. On the same structures the error was 0.26 eV (77%) in HSE06-D3(BJ), 0.21 eV (62%) in rev-vdW-DF2, 0.19 eV (57%) in RPBE. An apparent activation energy of sticking is only a rough measure of the saddle's energy from the gas.", "In 94 random steps of this kind, a second search with two to four times the tries found a path more than 0.1 eV lower, or one with no barrier, in 6, where barriers averaged 1.0 eV. Six slower ones hadn't ended, and neither search can find a mechanism that wasn't among its routes.", "On our structures, mostly of non-metals, VASP's single points repeated 133 of r²SCAN+rVV10's barriers to 0.008 eV on average (1% of their mean size), and 159 reaction energies to 0.012 eV (1%). A finer k-mesh moved such values by under 0.01 eV on average (under 1%), and by 0.17 eV at most.", "Energies are electronic ones, extrapolated to no smearing, with no zero-point, thermal or entropy terms and no spin–orbit coupling. They hold for this slab and coverage, and the slab's size wasn't varied for this case."], "doubts": ["Some of these results are doubtful; see the notes after them."], "reacting_bonds": {"site_and_mechanism": "AsH₂ goes to a surface Si atom and H to the other", "bonds_to_form": ["As145–Si11", "H146–Si12"], "bonds_to_break": ["As145–H146"]}, "outcome": "One saddle was found on the path.", "values": [{"quantity": "barrier", "definition": "The energy of the saddle less that of the adsorbed complex. The path itself starts 0.04 eV above the latter, and no barrier between those two was calculated.", "eV": {"r²SCAN+rVV10": 0.56, "HSE06-D3(BJ)": 0.58, "rev-vdW-DF2": 0.58, "RPBE": 0.58}, "agreement": "The slab's 3 methods with dispersion span 0.02 eV, or 4% of r²SCAN+rVV10's value.", "zero_point_term_to_add_eV": {"r²SCAN+rVV10": -0.07}}, {"quantity": "saddle's energy from the gas", "definition": "The energy of the saddle less that of the reactants apart. It's negative where the saddle lies below the gas's level.", "eV": {"r²SCAN+rVV10": -0.44, "HSE06-D3(BJ)": -0.62, "rev-vdW-DF2": -0.26, "RPBE": 0.16}, "agreement": "The slab's 3 methods with dispersion agree on the sign, and span 0.36 eV, or 82% of r²SCAN+rVV10's value. RPBE, without dispersion, has the opposite sign to r²SCAN+rVV10.", "zero_point_term_to_add_eV": {"r²SCAN+rVV10": 0.0}}, {"quantity": "reverse barrier", "definition": "The energy of the saddle less that of the path's end.", "eV": {"r²SCAN+rVV10": 2.16, "HSE06-D3(BJ)": 2.11, "rev-vdW-DF2": 2.04, "RPBE": 2.03}, "agreement": "The slab's 3 methods with dispersion span 0.12 eV, or 6% of r²SCAN+rVV10's value.", "zero_point_term_to_add_eV": {"r²SCAN+rVV10": -0.07}}, {"quantity": "adsorption energy", "definition": "The energy of the adsorbed complex less that of the reactants apart. It's negative where the gas binds, before it reacts. Only places near the reacting sites were searched.", "eV": {"r²SCAN+rVV10": -1.01, "HSE06-D3(BJ)": -1.2, "rev-vdW-DF2": -0.84, "RPBE": -0.42}, "agreement": "The slab's 3 methods with dispersion agree on the sign, and span 0.36 eV, or 36% of r²SCAN+rVV10's value. RPBE, without dispersion, has the same sign as r²SCAN+rVV10.", "zero_point_term_to_add_eV": {"r²SCAN+rVV10": 0.07}}, {"quantity": "reaction energy", "definition": "The energy of the path's end less that of the reactants apart. It's negative where the step releases energy. The product is the minimum in which this path ends, and may not be the lowest.", "eV": {"r²SCAN+rVV10": -2.6, "HSE06-D3(BJ)": -2.73, "rev-vdW-DF2": -2.3, "RPBE": -1.87}, "agreement": "The slab's 3 methods with dispersion agree on the sign, and span 0.43 eV, or 17% of r²SCAN+rVV10's value. RPBE, without dispersion, has the same sign as r²SCAN+rVV10.", "zero_point_term_to_add_eV": {"r²SCAN+rVV10": 0.07}}], "rate_constants": {"about": "log₁₀ of rates in s⁻¹ over one saddle at one site, by harmonic transition-state theory. Each takes its method's energies, and r²SCAN+rVV10's quantum vibrations of the atoms that the zero-point terms cover, with those under 50 cm⁻¹ raised to that. The spread is that of the methods with dispersion. It isn't the whole error, since tunnelling, other paths, anharmonic motion and the other atoms' entropy are left out. None is given where a barrier is too low for the theory, or from a molecule that the method binds by under 3kT. They haven't been checked against measurements, and aren't rates of growth or etching.", "tables": [{"of": "From the gas over the saddle. It's for a free site and an ideal gas at 1 Torr, and holds while adsorbed molecules mostly desorb again. None is given where they would mostly fill the site.", "rates": [{"celsius": 400, "log10_per_second": {"r²SCAN+rVV10": null, "HSE06-D3(BJ)": null, "rev-vdW-DF2": 3.7, "RPBE": 0.5}}, {"celsius": 600, "log10_per_second": {"r²SCAN+rVV10": 4.4, "HSE06-D3(BJ)": null, "rev-vdW-DF2": 3.4, "RPBE": 0.9}}, {"celsius": 800, "log10_per_second": {"r²SCAN+rVV10": 4.1, "HSE06-D3(BJ)": null, "rev-vdW-DF2": 3.2, "RPBE": 1.2}}, {"celsius": 1000, "log10_per_second": {"r²SCAN+rVV10": 3.9, "HSE06-D3(BJ)": null, "rev-vdW-DF2": 3.1, "RPBE": 1.5}}]}, {"of": "From the adsorbed complex over the saddle. The molecule can desorb instead, so this doesn't rank gases by how readily they react. ", "rates": [{"celsius": 400, "log10_per_second": {"r²SCAN+rVV10": 8.4, "HSE06-D3(BJ)": 8.3, "rev-vdW-DF2": 8.3, "RPBE": 8.3}, "spread_in_decades": 0.1}, {"celsius": 600, "log10_per_second": {"r²SCAN+rVV10": 9.3, "HSE06-D3(BJ)": 9.2, "rev-vdW-DF2": 9.2, "RPBE": 9.2}, "spread_in_decades": 0.1}, {"celsius": 800, "log10_per_second": {"r²SCAN+rVV10": 9.8, "HSE06-D3(BJ)": 9.8, "rev-vdW-DF2": 9.8, "RPBE": 9.7}, "spread_in_decades": 0.0}, {"celsius": 1000, "log10_per_second": {"r²SCAN+rVV10": 10.2, "HSE06-D3(BJ)": 10.2, "rev-vdW-DF2": 10.2, "RPBE": 10.1}, "spread_in_decades": 0.0}]}, {"of": "Backwards from the path's end over the saddle.", "rates": [{"celsius": 400, "log10_per_second": {"r²SCAN+rVV10": -2.9, "HSE06-D3(BJ)": -2.5, "rev-vdW-DF2": -2.0, "RPBE": -1.9}, "spread_in_decades": 0.9}, {"celsius": 600, "log10_per_second": {"r²SCAN+rVV10": 0.8, "HSE06-D3(BJ)": 1.0, "rev-vdW-DF2": 1.4, "RPBE": 1.5}, "spread_in_decades": 0.6}, {"celsius": 800, "log10_per_second": {"r²SCAN+rVV10": 3.0, "HSE06-D3(BJ)": 3.3, "rev-vdW-DF2": 3.6, "RPBE": 3.6}, "spread_in_decades": 0.6}, {"celsius": 1000, "log10_per_second": {"r²SCAN+rVV10": 4.6, "HSE06-D3(BJ)": 4.8, "rev-vdW-DF2": 5.1, "RPBE": 5.1}, "spread_in_decades": 0.5}]}]}, "notes": ["HSE06-D3(BJ)'s values are less sure, since the program warned of the surface before the step, the saddle, the path's end and the adsorbed complex (dispersion reference change, gap may close)."], "states": {"about": "All of these are r²SCAN+rVV10's, unless a key names another method. An atom's number is its place in the cell, and a bonded neighbour is any atom within about 1.3 times the sum of the covalent radii, which at a saddle can be a mere contact. Energies count from the surface before the step, with any arriving gas far away. An imaginary wavenumber is from DFT's curvature along a direction that the optimiser's model gave, so its size is a lower limit. Stiff vibrations are the harmonic ones above 1300 cm⁻¹, of the atoms around the reacting bonds alone. Bader's charges are left out where their basins were doubtful, and on a slab with covalent bonds between like atoms, where their signs can mislead. Löwdin's are on another scale, and are too positive by the electrons that their orbitals miss, as their mean shows. Atoms' moments are Hirshfeld's. A slab's gap and edges are those of the whole thin slab at its k-points, surface states and underside included, so they aren't the material's own. Those points omit Γ, so they can overstate even the slab's gap, and serve only to compare states. Where a molecule has no bound empty level, its LUMO is a state of its box. The dipole is the whole cell's, and is positive where its positive end is on top.", "in_order": [{"state": "the surface before the step", "is": "a minimum", "bonded_neighbours_Å": {"Si11": "P23 2.28, Si27 2.31, Si12 2.33", "Si12": "Si11 2.33, Si24 2.39, Si28 2.40"}, "loewdin_charges_e": {"Si11": 0.25, "Si12": -0.12, "mean of all atoms": 0.04}, "moments_muB": {"cell": 1.0, "Si8": 0.21, "Si11": 0.15, "Si16": 0.11, "Si3": 0.11}, "gap_eV": {"r²SCAN+rVV10": 0.25, "HSE06-D3(BJ)": 0.4}, "band_edges_from_the_vacuum_eV": {"r²SCAN+rVV10": {"highest_filled": -5.0, "lowest_empty": -4.76}, "HSE06-D3(BJ)": {"highest_filled": -4.96, "lowest_empty": -4.56}}, "dipole_e_Å": -0.38}, {"state": "the arriving gas", "is": "a molecule of AsH₃", "lengths_Å": {"As145–H146": 1.52}, "stiff_vibrations_per_cm": [2189, 2204, 2204], "bonded_neighbours_Å": {"As145": "H148 1.52, H147 1.52, H146 1.52", "H146": "As145 1.52"}, "loewdin_charges_e": {"As145": 0.09, "H146": 0.03, "mean of all atoms": 0.04}, "homo_lumo_gap_eV": {"r²SCAN+rVV10": 6.79, "HSE06-D3(BJ)": 6.85}}, {"state": "the adsorbed complex", "is": "a minimum off the path, the lowest that was found with the gas whole, which may lie at another site", "energy_eV": -1.01, "lengths_Å": {"As145–H146": 1.5, "As145–Si9": 2.42, "As145–Si21": 3.72}, "stiff_vibrations_per_cm": [2168, 2264, 2282], "bonded_neighbours_Å": {"Si9": "Si21 2.36, Si25 2.36, Si10 2.43, As145 2.42", "Si21": "Si37 2.35, Si9 2.36, Si5 2.39, Si40 2.39", "As145": "H148 1.50, H146 1.50, H147 1.51, Si9 2.42", "H146": "As145 1.50"}, "loewdin_charges_e": {"Si9": 0.12, "Si21": 0.04, "As145": 0.44, "H146": 0.07, "mean of all atoms": 0.04}, "moments_muB": {"cell": 1.0, "Si8": 0.21, "Si11": 0.17, "Si16": 0.11, "Si3": 0.11}, "gap_eV": {"r²SCAN+rVV10": 0.36, "HSE06-D3(BJ)": 0.52}, "dipole_e_Å": 0.14, "other_bonds_since_the_reactants": "Si9–As145 formed"}, {"state": "the path's start", "is": "a minimum", "energy_eV": -0.96, "lengths_Å": {"As145–Si11": 2.44, "H146–Si12": 4.22, "As145–H146": 1.5}}, {"state": "the saddle", "is": "a saddle", "energy_eV": -0.44, "lengths_Å": {"As145–Si11": 2.4, "H146–Si12": 2.18, "As145–H146": 1.62}, "angles_deg": {"H146–As145–Si11": 87, "As145–H146–Si12": 113}, "imaginary_wavenumber_per_cm": 829, "stiff_vibrations_per_cm": [1545, 2081, 2239], "bonded_neighbours_Å": {"Si11": "P23 2.29, Si27 2.35, Si12 2.40, As145 2.40", "Si12": "Si24 2.37, Si28 2.38, Si11 2.40", "As145": "H147 1.50, H148 1.52, H146 1.62, Si11 2.40", "H146": "As145 1.62"}, "loewdin_charges_e": {"Si11": 0.18, "Si12": -0.16, "As145": 0.31, "H146": 0.06, "mean of all atoms": 0.04}, "moments_muB": {"cell": 1.0, "Si8": 0.52}, "gap_eV": {"r²SCAN+rVV10": 0.31, "HSE06-D3(BJ)": 0.59}, "dipole_e_Å": 0.03}, {"state": "the path's end", "is": "a minimum", "energy_eV": -2.6, "lengths_Å": {"As145–Si11": 2.38, "H146–Si12": 1.49, "As145–H146": 3.88}, "stiff_vibrations_per_cm": [2106, 2137, 2165], "bonded_neighbours_Å": {"Si11": "P23 2.32, Si27 2.37, Si12 2.41, As145 2.38", "Si12": "H146 1.49, Si24 2.36, Si28 2.36, Si11 2.41", "As145": "H147 1.53, H148 1.53, Si11 2.38", "H146": "Si12 1.49"}, "loewdin_charges_e": {"Si11": 0.2, "Si12": 0.16, "As145": 0.05, "H146": -0.04, "mean of all atoms": 0.04}, "moments_muB": {"cell": 1.0, "Si8": 0.55}, "gap_eV": {"r²SCAN+rVV10": 0.36, "HSE06-D3(BJ)": 0.66}, "dipole_e_Å": -0.3}]}, "structures": {"about": "Positions in Å of the reacting groups and the atoms that hold them, with the vacuum along +z. The slab is periodic in its plane, so two bonded atoms may be printed a cell apart. The minima and saddles are r²SCAN+rVV10's.", "the path's start": "Si11 8.56 7.65 14.67; Si12 10.88 7.65 15.29; P23 7.86 5.71 13.62; Si24 11.40 5.85 13.81; Si27 7.80 9.70 13.75; Si28 11.40 9.47 13.81; As145 7.28 7.43 16.73; H146 7.71 6.50 17.82; H147 7.26 8.74 17.44; H148 5.81 7.15 16.59", "the saddle": "Si11 8.46 7.64 14.68; Si12 10.82 7.65 15.15; P23 7.84 5.69 13.63; Si24 11.41 5.80 13.79; Si27 7.78 9.70 13.77; Si28 11.42 9.52 13.79; As145 8.29 7.17 17.03; H146 9.90 6.97 17.01; H147 8.29 8.55 17.62; H148 7.16 6.53 17.82", "the path's end": "Si11 8.32 7.64 14.89; Si12 10.73 7.66 14.96; P23 7.85 5.72 13.67; Si24 11.41 5.74 13.77; Si27 7.79 9.65 13.76; Si28 11.41 9.57 13.76; As145 7.40 7.27 17.05; H146 11.20 7.67 16.38; H147 7.32 8.78 17.25; H148 5.99 7.24 16.46"}, "notes_on_the_results": {"doubts": ["In the adsorbed complex the molecule is bonded to Si9, outside the named site. So a value that counts from or to that complex isn't this site's own.", "Another proposed path, which might be lower, came to nothing in DFT. A fragment took another site first."]}, "run_times": ["relaxations with the learned potential PET-MAD and D3(BJ) (144 atoms): 38 s on 8 vCPUs (Intel Xeon).", "r²SCAN+rVV10 relaxation in our DFT code, with the learned potential PET-MAD choosing the steps, 7 runs (144 to 148 atoms): 257 to 765 s each on 16 vCPUs (AMD EPYC).", "r²SCAN+rVV10 single point in our DFT code, with a search for lower electronic states, 10 runs (144 to 148 atoms): 188 to 613 s each on 16 vCPUs (AMD EPYC).", "search for the step's paths with the learned potential PET-MAD and D3(BJ), 2 runs (148 to 162 atoms): 2,440 to 2,792 s each on 16 vCPUs (AMD EPYC, Intel Xeon).", "r²SCAN+rVV10 relaxation of a molecule in our DFT code, with the learned potential PET-MAD choosing the steps (4 atoms): 14 s on 8 vCPUs (AMD EPYC).", "r²SCAN+rVV10 single point of a molecule in our DFT code, with a search for lower electronic states (4 atoms): 15 s on 8 vCPUs (AMD EPYC).", "r²SCAN+rVV10 search for saddles and their ends in our DFT code, with the learned potential PET-MAD choosing the steps (148 atoms): 10,262 s on 16 vCPUs (AMD EPYC).", "rev-vdW-DF2 single point of a molecule in our DFT code, with a search for lower electronic states (4 atoms): 11 s on 8 vCPUs (AMD EPYC).", "RPBE single point of a molecule in our DFT code, with a search for lower electronic states (4 atoms): 7 s on 8 vCPUs (AMD EPYC).", "HSE06-D3(BJ) single point of a molecule in our DFT code, with a search for lower electronic states (4 atoms): 12 s on 8 vCPUs (AMD EPYC).", "rev-vdW-DF2 single point in our DFT code, with a search for lower electronic states (144 atoms): 344 s on 16 vCPUs (Intel Xeon).", "RPBE single point in our DFT code, with a search for lower electronic states (144 atoms): 163 s on 16 vCPUs (AMD EPYC).", "HSE06-D3(BJ) single point in our DFT code, with a search for lower electronic states (144 atoms): 21 s on one H200.", "rev-vdW-DF2 single points on 3 structures in our DFT code, with a search for lower electronic states (148 atoms): 696 s on 16 vCPUs (AMD EPYC).", "RPBE single points on 3 structures in our DFT code, with a search for lower electronic states (148 atoms): 563 s on 16 vCPUs (AMD EPYC).", "HSE06-D3(BJ) single points on 3 structures in our DFT code, with a search for lower electronic states (148 atoms): 74 s on one H200.", "r²SCAN+rVV10 force constants by finite differences in our DFT code, 4 runs (144 to 148 atoms): 833 to 2,002 s each on 16 vCPUs (AMD EPYC).", "r²SCAN+rVV10 force constants by finite differences in our DFT code (4 atoms): 38 s on 8 vCPUs (AMD EPYC)."]}